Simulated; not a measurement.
{"formula": "C4H11NO6P2", "space_group": "P-1", "property": "electric field gradients and quadrupole couplings", "method": {"name": "r²SCAN+rVV10", "program": "dft", "known_error": "In our tests on 74 crystals, 83 quadrupole couplings of various elements lay typically 10% from the measured ones, and within 25% four times in five, though small ones can be far off."}, "notes": ["The gradients are for atoms at rest. Vzz is the tensor's principal value of largest size. A coupling is the size of eQVzz/h, for the isotope's tabulated quadrupole moment Q (Stone, IAEA, INDC(NDS)-0833, 2021). A site's number counts its element's sites in the structure's order.", "Our tests had no ²H, and no ¹⁴N in a molecule. Where water or a CH₃, NH₃ or NH₄ group turns, a measured coupling is an average, and can be far smaller.", "The remaining notes are on the crystal's structure and ground state.", "In a crystal of molecules, the gap in r²SCAN+rVV10 was typically 35 to 45% narrower than by G₀W₀ in our tests."], "caution": "Some of these results are doubtful; see the notes after them.", "structure": {"cell": {"a": 6.648, "b": 7.637, "c": 8.493, "alpha": 78.93, "beta": 86.07, "gamma": 72.78}, "sites": [["C", "2i", 0.0846, 0.0957, 0.2417], ["C", "2i", 0.2482, 0.3319, 0.2742], ["C", "2i", 0.2782, 0.0739, 0.1335], ["C", "2i", 0.4108, 0.168, 0.2092], ["H", "2i", 0.0529, 0.9208, 0.8095], ["H", "2i", 0.0469, 0.6231, 0.8362], ["H", "2i", 0.0567, 0.6723, 0.6384], ["H", "2i", 0.0862, 0.2505, 0.6778], ["H", "2i", 0.1186, 0.0058, 0.3588], ["H", "2i", 0.2324, 0.1458, 0.0115], ["H", "2i", 0.3599, 0.9277, 0.133], ["H", "2i", 0.3722, 0.6626, 0.4976], ["H", "2i", 0.4321, 0.4512, 0.8781], ["H", "2i", 0.5028, 0.0701, 0.3071], ["H", "2i", 0.479, 0.7816, 0.8755], ["P", "2i", 0.233, 0.5598, 0.1469], ["P", "2i", 0.3028, 0.3364, 0.4833], ["O", "2i", 0.0398, 0.7033, 0.19], ["O", "2i", 0.1921, 0.2014, 0.5856], ["O", "2i", 0.2326, 0.5314, 0.5171], ["O", "2i", 0.24, 0.5319, 0.9744], ["O", "2i", 0.4386, 0.6005, 0.1895], ["O", "2i", 0.4552, 0.7547, 0.4982], ["N", "2i", 0.0386, 0.2937, 0.2641]], "relaxed_in": "r²SCAN+rVV10", "starting_structure": "a measured one from the Crystallography Open Database"}, "values": {"sites": {"C1": {"Vzz_1e21_V_per_m2": 4.07, "asymmetry": 0.12}, "C2": {"Vzz_1e21_V_per_m2": 3.59, "asymmetry": 0.21}, "C3": {"Vzz_1e21_V_per_m2": 1.26, "asymmetry": 0.95}, "C4": {"Vzz_1e21_V_per_m2": 1.95, "asymmetry": 0.51}, "H1": {"Vzz_1e21_V_per_m2": 2.76, "asymmetry": 0.06, "isotope": "2H", "quadrupole_coupling_size_MHz": 0.191, "highest_NQR_line_MHz": 0.146}, "H2": {"Vzz_1e21_V_per_m2": 2.21, "asymmetry": 0.03, "isotope": "2H", "quadrupole_coupling_size_MHz": 0.153, "highest_NQR_line_MHz": 0.116}, "H3": {"Vzz_1e21_V_per_m2": 2.65, "asymmetry": 0.08, "isotope": "2H", "quadrupole_coupling_size_MHz": 0.183, "highest_NQR_line_MHz": 0.141}, "H4": {"Vzz_1e21_V_per_m2": 1.41, "asymmetry": 0.17, "isotope": "2H", "quadrupole_coupling_size_MHz": 0.097, "highest_NQR_line_MHz": 0.077}, "H5": {"Vzz_1e21_V_per_m2": 2.71, "asymmetry": 0.06, "isotope": "2H", "quadrupole_coupling_size_MHz": 0.187, "highest_NQR_line_MHz": 0.143}, "H6": {"Vzz_1e21_V_per_m2": 2.65, "asymmetry": 0.01, "isotope": "2H", "quadrupole_coupling_size_MHz": 0.183, "highest_NQR_line_MHz": 0.138}, "H7": {"Vzz_1e21_V_per_m2": 2.75, "asymmetry": 0.01, "isotope": "2H", "quadrupole_coupling_size_MHz": 0.19, "highest_NQR_line_MHz": 0.143}, "H8": {"Vzz_1e21_V_per_m2": 2.33, "asymmetry": 0.16, "isotope": "2H", "quadrupole_coupling_size_MHz": 0.161, "highest_NQR_line_MHz": 0.127}, "H9": {"Vzz_1e21_V_per_m2": 2.15, "asymmetry": 0.13, "isotope": "2H", "quadrupole_coupling_size_MHz": 0.148, "highest_NQR_line_MHz": 0.116}, "H10": {"Vzz_1e21_V_per_m2": 2.7, "asymmetry": 0.05, "isotope": "2H", "quadrupole_coupling_size_MHz": 0.186, "highest_NQR_line_MHz": 0.142}, "H11": {"Vzz_1e21_V_per_m2": 2.76, "asymmetry": 0.05, "isotope": "2H", "quadrupole_coupling_size_MHz": 0.191, "highest_NQR_line_MHz": 0.145}, "P1": {"Vzz_1e21_V_per_m2": -2.66, "asymmetry": 0.87}, "P2": {"Vzz_1e21_V_per_m2": -2.14, "asymmetry": 0.41}, "O1": {"Vzz_1e21_V_per_m2": 8.82, "asymmetry": 0.19, "isotope": "17O", "quadrupole_coupling_size_MHz": 5.46, "highest_NQR_line_MHz": 1.63}, "O2": {"Vzz_1e21_V_per_m2": 10.6, "asymmetry": 0.62, "isotope": "17O", "quadrupole_coupling_size_MHz": 6.57, "highest_NQR_line_MHz": 1.85}, "O3": {"Vzz_1e21_V_per_m2": 8.46, "asymmetry": 0.33, "isotope": "17O", "quadrupole_coupling_size_MHz": 5.23, "highest_NQR_line_MHz": 1.54}, "O4": {"Vzz_1e21_V_per_m2": 8.0, "asymmetry": 0.21, "isotope": "17O", "quadrupole_coupling_size_MHz": 4.95, "highest_NQR_line_MHz": 1.47}, "O5": {"Vzz_1e21_V_per_m2": 10.8, "asymmetry": 0.62, "isotope": "17O", "quadrupole_coupling_size_MHz": 6.66, "highest_NQR_line_MHz": 1.87}, "O6": {"Vzz_1e21_V_per_m2": 11.3, "asymmetry": 0.71, "isotope": "17O", "quadrupole_coupling_size_MHz": 7.02, "highest_NQR_line_MHz": 1.95}, "N": {"Vzz_1e21_V_per_m2": 3.33, "asymmetry": 0.77, "Vzz_axis": "at 83° to the line to its nearest atom, an H", "isotope": "14N", "quadrupole_coupling_size_MHz": 1.65, "highest_NQR_line_MHz": 1.55}}}, "ground_state": {"method": "r²SCAN+rVV10", "program": "dft", "energy_above_hull_meV_per_atom": 91, "magnetic_order": "none"}, "notes_on_the_results": {"notes": ["By Löwdin's projections, N's p orbital along the axis of Vzz holds 1.21 electrons, and the two across it 1.37 each on average. These counts move charge from anions to cations, so they compare only between sites with like neighbours, and to about 0.03 electron. In our tests an imbalance of under 0.2 electron followed the gradient poorly.", "Where the asymmetry is near 1, Vzz's sign and axis say little."]}, "run_times": {"this_property": ["r²SCAN+rVV10 single point with electric field gradients (48 atoms, 100 k-points): 16 s on 16 vCPUs (AMD EPYC).", "r²SCAN+rVV10 single point (48 atoms, 100 k-points): 28 s on 16 vCPUs (AMD EPYC).", "Together these used 12 vCPU-minutes."]}}